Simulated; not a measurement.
{"formula": "Na2TlMnO4", "space_group": "P2/m", "property": "magnetic ground state among collinear orders", "method": {"name": "r²SCAN+U (U = 1.7 eV on Mn)", "program": "dft", "known_error": "On oxides and halides with a U in our tests, it told rightly whether a magnet has a net moment or is an antiferromagnet in 158 of 184, missed measured ordered moments by 0.3 μB on average, and gave an order to 10 of 11 that really have none. Its competing phases and elements may have used any of our builds. Put on one zero, their energies agreed within 0.13 meV per atom in nine of ten, but about one magnetic run in fifty ended in another state."}, "notes": ["The moments are spins alone, and a site's is that within a sphere whose radius is about 0.4 of its atom's shortest bond.", "A label such as O1 counts that element's sites, in the structure's order.", "The values with spin–orbit coupling rest on a further run, with no atom moved and the spins started along c. All the others leave it out.", "In our tests on oxides, the gap in r²SCAN with a U missed measured ones by 0.5 eV on average, and was about as often too wide as too narrow."], "caution": "Some of these results are doubtful; see the notes after them.", "values": {"magnetic_order": "antiferromagnetic", "kind_of_order_is_decided_in_this_method": true, "net_moment_μB_per_formula_unit": 0.0, "site_moments_μB": {"Mn": [3.39, -3.39], "O1": [0.03, -0.03]}, "with_spin_orbit": {"sizes_of_spin_moments_μB": {"Mn": 3.39}}, "without_it_on_the_same_k_points": {"sizes_of_spin_moments_μB": {"Mn": 3.39}}, "list_of_orders": [{"order": "the ground state's order (spins opposed in none of the Mn–Mn pairs at 3.29 Å, all at 5.49 Å and none at 5.64 Å)", "energy_meV_per_magnetic_atom": -3.7}, {"order": "spins opposed in none of the Mn–Mn pairs at 3.29 Å, all at 5.49 Å and half at 5.64 Å", "energy_meV_per_magnetic_atom": -3.3}, {"order": "spins opposed in none of the Mn–Mn pairs at 3.29 Å, all at 5.49 Å and all at 5.64 Å", "energy_meV_per_magnetic_atom": -2.9}, {"order": "parallel spins", "energy_meV_per_magnetic_atom": 0}, {"order": "spins opposed in all of the Mn–Mn pairs at 3.29 Å, all at 5.49 Å and all at 5.64 Å", "energy_meV_per_magnetic_atom": 19.7}]}, "structure": {"cell": {"a": 5.487, "b": 3.286, "c": 5.639, "beta": 107.3}, "sites": [["Na", "1a", 0, 0, 0], ["Na", "1e", 0.5, 0.5, 0], ["Tl", "1f", 0, 0.5, 0.5], ["Mn", "1g", 0.5, 0, 0.5], ["O", "2m", 0.2822, 0, 0.7114], ["O", "2n", 0.2721, 0.5, 0.2859]], "relaxed_in": "r²SCAN+U (U = 1.7 eV on Mn)", "starting_structure": "a calculated one from the Alexandria database"}, "ground_state": {"method": "r²SCAN+U", "program": "dft", "energy_above_hull_meV_per_atom": 79}, "notes_on_the_results": {"notes": ["By their coarse meshes of k-points, the list's energies can be several meV off.", "Spins are parallel out to 3.29 Å, and opposed in all of the Mn–Mn pairs at 5.49 Å and in none at 5.64 Å. The spins form alternating (100) layers, 5.2 Å apart.", "This is the lowest state found from ten collinear starts. The list's distances and energies, per Mn, are from rougher runs with fewer k-points, on the structure relaxed from parallel spins. With the full k-points, and relaxed only where that promised a gain, this state lies 3.7 meV per Mn below parallel spins. Relaxing this order promised next to no gain, so its structure is the one to which the parallel start relaxed. The list leaves out further states, from +0.3 up.", "The electrons with a U may settle in several states, and this is the lowest that a search found in this cell."]}}